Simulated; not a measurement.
{"formula": "Rb2S2", "space_group": "P-62m", "property": "Seebeck coefficient against doping and temperature", "of": {"carriers": "holes"}, "method": {"name": "Boltzmann equation at a constant relaxation time, on r²SCAN's bands with spin–orbit coupling and without rVV10", "program": "The DFT code and BoltzTraP2 26.3.1", "known_error": "In our only tests with gaps over 1 eV in r²SCAN, on three oxides and TiCoSb, whose gaps reach 2.2 eV, it fell short of all 14 measured coefficients, typically by a third."}, "notes": ["BoltzTraP2 interpolated the bands from 123 k-points that symmetry leaves distinct, and misses further points near the edges by about 1 meV.", "Each mass is that of one parabolic band with as many holes and the same conductivity or Seebeck coefficient.", "The values without an axis are for grains of all orientations side by side.", "While one sign of carrier conducts, the coefficient depends on how the relaxation time changes with energy, and not on its length. The second set of values has scattering in proportion to the density of states, which in doped crystals missed measurements by more, nearly always falling short, and sometimes had the wrong sign.", "Doping only moves the Fermi level in the static crystal's bands, which is crude at 10²¹ per cm³. Phonon drag and polarons are left out, and whether the crystal can be so doped or so heated isn't calculated.", "The remaining notes are on the crystal's structure and ground state.", "The gap in r²SCAN+rVV10 is typically 20 to 30% too narrow, by our tests."], "caution": "Some of these results are doubtful; see the notes after them.", "structure": {"cell": {"a": 8.855, "c": 5.981}, "sites": [["Rb", "3f", 0.3054, 0, 0], ["Rb", "3g", 0.6408, 0, 0.5], ["S", "2e", 0, 0, 0.3228], ["S", "4h", "1/3", "2/3", 0.1786]], "relaxed_in": "r²SCAN+rVV10", "starting_structure": "a calculated one from the Materials Project"}, "values": {"net_doping_per_cm3": [1e+18, 1e+19, 1e+20, 1e+21], "seebeck_coefficient_microvolt_per_K": {"300 K": [736, 538, 344, 171], "600 K": [822, 624, 426, 231], "900 K": [854, 656, 457, 259]}, "seebeck_coefficient_with_scattering_by_density_of_states_microvolt_per_K": {"300 K": [619, 422, 230, 88], "600 K": [751, 553, 356, 174], "900 K": [810, 617, 420, 228]}, "seebeck_coefficient_by_axis_microvolt_per_K": {"a": {"300 K": [692, 494, 302, 147], "600 K": [814, 615, 418, 229], "900 K": [852, 654, 456, 259]}, "c": {"300 K": [745, 547, 352, 175], "600 K": [824, 625, 427, 231], "900 K": [854, 656, 457, 259]}}, "conductivity_over_relaxation_time_1e18_per_ohm_m_s": {"300 K": [0.0065, 0.064, 0.63, 5.5], "600 K": [0.0044, 0.044, 0.43, 4.1], "900 K": [0.0033, 0.033, 0.33, 3.1]}, "conductivity_over_relaxation_time_by_axis_1e18_per_ohm_m_s": {"a": {"300 K": [0.0016, 0.015, 0.15, 1.0], "600 K": [0.00085, 0.0085, 0.084, 0.77], "900 K": [0.00063, 0.0063, 0.063, 0.6]}, "c": {"300 K": [0.016, 0.16, 1.6, 14], "600 K": [0.011, 0.11, 1.1, 11], "900 K": [0.0086, 0.086, 0.86, 8.2]}}, "fermi_level_below_the_valence_band_top_eV": {"300 K": [-0.15, -0.09, -0.03, 0.04], "600 K": [-0.37, -0.26, -0.14, -0.01], "900 K": [-0.62, -0.44, -0.26, -0.08]}, "conductivity_mass_in_electron_masses": {"300 K": [4.4, 4.4, 4.5, 5.1], "600 K": [6.5, 6.5, 6.5, 6.9], "900 K": [8.5, 8.5, 8.6, 9.0]}, "seebeck_mass_in_electron_masses": {"300 K": [6.6, 6.6, 6.7, 7.4], "600 K": [6.4, 6.4, 6.4, 6.2], "900 K": [5.4, 5.4, 5.4, 5.2]}, "highest_power_factor_over_relaxation_time_1e10_W_per_m_K2_s": {"300 K": 16, "600 K": 22, "900 K": 21}, "doping_at_that_power_factor_per_cm3": {"300 K": 1e+21, "600 K": 1e+21, "900 K": 1e+21}, "seebeck_coefficient_at_that_power_factor_microvolt_per_K": {"300 K": 171, "600 K": 231, "900 K": 259}, "gap_of_these_bands_eV": 1.87}, "ground_state": {"method": "r²SCAN+rVV10", "program": "dft", "energy_above_hull_meV_per_atom": 0, "magnetic_order": "none"}, "notes_on_the_results": {"notes": ["The bands have a gap of 1.87 eV, against a gap of 1.89 eV without spin–orbit coupling.", "Within 0.3 eV of their top, the valence bands have maxima at Γ (one valley), at Γ (one valley, 0.05 eV lower), at K (one valley, shared by 2 bands, 0.06 eV lower), at a point near k = (0.25, 0.04, 0) (one valley, 0.10 eV lower) and further off at other points. Here k is in the reciprocal axes of the conventional cell. Valleys with a barrier of under 15 meV between them count as one.", "The highest power factor is sought among the dopings of 10¹⁷ to 10²¹ per cm³ that give the coefficient the carriers' own sign, and leave the Fermi level within 0.5 eV of the gap. At 300, 600 and 900 K it is still rising at one of those limits."]}, "run_times": {"this_property": ["r²SCAN single point, 2 runs (12 atoms): 10 s (36 k-points) and 16 s (175 k-points) on 4 vCPUs (AMD EPYC).", "r²SCAN single point with band energies (12 atoms, 36 k-points, bands at 45 k-points): 9 s on 16 vCPUs (AMD EPYC).", "r²SCAN single point with band energies, 2 runs (12 atoms, 36 k-points): 13 s (bands at 13 k-points) and 15 s (bands at 11 k-points) on 4 vCPUs (AMD EPYC).", "r²SCAN+SOC single point with band energies, 2 runs (12 atoms, 36 k-points): 56 s (bands at 44 k-points) and 78 s (bands at 20 k-points) on 4 vCPUs (Intel Xeon).", "r²SCAN+SOC single point with band energies (12 atoms, 36 k-points, bands at 99 k-points): 4 s on one H100 GPU.", "BoltzTraP2, band interpolation and Boltzmann transport (12 atoms, 18 bands, 123 irreducible k-points): 5 s on 4 vCPUs (AMD EPYC).", "BoltzTraP2, band interpolation and search for valleys (12 atoms, 18 bands, 123 irreducible k-points): 3 s on 4 vCPUs (AMD EPYC).", "Together these used 15 vCPU-minutes and 4 s of an H100."]}}